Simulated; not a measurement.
{"formula": "KHg2SnBr8", "space_group": "P-1", "property": "refractive index and optical absorption", "method": {"name": "r²SCAN+rVV10 by independent particles, moved to HSE06's gap, without excitons, local fields, phonons or spin–orbit coupling", "program": "dft", "known_error": "We have no test on magnets, and in our tests on 54 other crystals with direct gaps over 1.2 eV, it missed the refractive index measured below the gap by 3% on average."}, "notes": ["The onsets share the error of HSE06's gap. We have no test on such magnets, and in our tests on 44 magnetic insulators of 3d metals HSE06 missed the measured gap by 0.7 eV on average.", "The remaining notes are on the crystal's structure and ground state.", "r²SCAN+rVV10 can choose the wrong magnetic order, or give one to a crystal that really has none."], "caution": "Some of these results are doubtful; see the notes after them.", "values": {"refractive_index_at_long_wavelengths": 2.3, "electronic_permittivity": 5.28, "refractive_index_at_589_nm": 2.2, "refractive_index_at_589_nm_by_polarisation": {"at 30° from b": 2.04, "at 30° from a": 2.18, "at 23° from c": 2.37}, "birefringence_at_long_wavelengths": 0.367, "birefringence_at_589_nm": 0.328, "abbe_number": null, "onset_of_direct_absorption_at_1_per_μm_eV": 0.86, "onset_above_band_gap_eV": 0.04, "onset_of_direct_absorption_at_10_per_μm_eV": 0.86, "direct_absorption_at_589_nm_per_μm": 2.3, "efficiency_of_an_ideal_solar_cell_0.5_μm_thick_by_direct_absorption_percent": 12.6}, "structure": {"cell": {"a": 6.803, "b": 6.976, "c": 9.208, "alpha": 111.87, "beta": 91.56, "gamma": 100.77}, "sites": [["K", "1a", 0, 0, 0], ["Hg", "2i", 0.4862, 0.2401, 0.7931], ["Sn", "1b", 0, 0, 0.5], ["Br", "2i", 0.0919, 0.7164, 0.2119], ["Br", "2i", 0.1634, 0.804, 0.663], ["Br", "2i", 0.3798, 0.2623, 0.5324], ["Br", "2i", 0.4636, 0.2723, 0.0745]], "relaxed_in": "r²SCAN+rVV10", "starting_structure": "a calculated one from the Alexandria database"}, "ground_state": {"method": "r²SCAN+rVV10", "program": "dft", "energy_above_hull_meV_per_atom": 87, "magnetic_order": "antiferromagnetic"}, "notes_on_the_results": {"notes": ["Every transition is moved up by 0.47 eV, which makes the least direct gap 0.86 eV, as in HSE06. The band gap in HSE06 is 0.82 eV, and without phonons nothing is absorbed between the two.", "The transition across r²SCAN+rVV10's least direct gap is weak: its Kane energy 2|p|²/m is 0.17 eV, as a mean over polarisations. No transition at that point up to 3.0 eV higher has a mean Kane energy of 1 eV. But absorption is strong just above that gap, so the transition across the least direct gap doesn't describe the edge.", "Up to 8 eV, the mean ε₂, smoothed by 0.1 eV, has peaks of 4.1 at 4.3 eV, 3.7 at 4.9 eV and 5.0 at 7.2 eV.", "Light of 589 nm lies above the direct gap, so the index there is the real part of a complex one, which we haven't tested and which can change fast with the wavelength. The mean index rises by 0.1281 from 656 to 486 nm, for an Abbe number of 9.4, which doesn't count, since the crystal absorbs at or near those wavelengths.", "Sunlight (AM1.5G) offers 53.3 mA/cm² above the band gap of 0.82 eV, of which a film 500 nm thick on a mirror, with no reflection at its front, absorbs 26.6. With only the radiative loss of a perfect absorber with that gap, a film's efficiency would be 12.6%. That is as uncertain as the absorption near the edge.", "The shift exceeds the gap that it corrects, so the strength of the absorption near the edge is uncertain. Where that absorption is strong, the index is uncertain too, even at long wavelengths. In a magnet one shift for all transitions is crude, and those within an ion's own shell, which colour many such crystals, are missing. Local fields would lower the index and the absorption most for light polarised perpendicular to its layers. In our tests on four layered semiconductors, that index less the one within the layers was 0.2 to 0.6 too high, so a large birefringence may be half the real one, and a small one many times too small or of the wrong sign. If p, d or f levels of Hg form a band edge, spin–orbit coupling mixes them, which can brighten a weak or forbidden transition, though not one that parity forbids.", "The remaining notes are on the crystal's structure and ground state.", "The crystal's relaxation moved far from the starting structure.", "In r²SCAN+rVV10, a gap as narrow as this crystal's is often half the real one, or less.", "By the formula's charges, its Sn has a partly filled s shell, so in the real crystal those ions may split into two valences, and have no moments. In our tests the lowest forms of BaBiO₃, SrBiO₃ and BiO₂ had two Bi sites and no moments."]}, "run_times": {"this_property": ["HSE06 single point with band energies (24 atoms, 12 k-points, bands at 9 k-points, spin-polarised): 90 s on 32 vCPUs (Intel Xeon).", "r²SCAN+rVV10 single point with independent-particle optics (24 atoms, 140 k-points, 255 bands, k·p interpolation between the k-points, spin-polarised): 7.5 min on 16 vCPUs (Intel Xeon).", "r²SCAN+rVV10 single point with independent-particle optics (24 atoms, 140 k-points, 1 k-point for the optics, 32 empty bands, spin-polarised): 2.6 min on 16 vCPUs (Intel Xeon).", "Together these used 3.5 vCPU-hours."]}}